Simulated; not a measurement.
{"material": "amorphous LaTaO₄ on GaSb", "family": "amorphous insulators on silicon, germanium and other cubic channels", "design": {"channel": "GaSb", "host": "La", "guest": "Ta", "share": 0.5, "nitrogen": 0}, "what": "one periodic stack of amorphous LaTaO₄ and GaSb(001), with two interfaces", "formula": "Ga48La24Ta24O108Sb40", "method": "A stack is periodic, with two abrupt interfaces on GaSb(001), and has no native oxide, interlayer, hydrogen or fixed charge. Both of the channel's faces end in Ga. The insulator has just enough extra anions to take the electrons of the faces' cut bonds. The insulator was melted and quenched between the faces by the learned potential PET-MAD, with every mass set to 25 u, under restraints that keep the channel whole, its back bonds free of anions, the anions apart and the film unpolarised. Then r²SCAN relaxed it for up to about eight steps at one k-point, with the channel's inner planes held, and lined up the two sides by the potentials at their atoms. The insulator's edges are medians over 6 cells of the glass alone, which PET-MAD quenched and r²SCAN relaxed. They are from PBE0 with 1/ε∞ of exact exchange, in one snapshot of PET-MAD's zero-point and 300 K vibrations. The channel's edges are HSE06's at r²SCAN's lattice, with the valence edge raised as spin–orbit coupling raises r²SCAN's. The code is our DFT code, but for the channel's lattice and spin–orbit shift and the glass's ε∞, which are VASP's.", "check_against_measurements": {"summary": "This method failed its check, against internal photoemission from one group on 12 channels and photoemission from seven groups on silicon. Between channels, a change in the insulator's conduction edge over the channel's valence edge was 0.68 eV off (root mean square), where 0.5 was allowed and predicting no change gives 0.70. A change of insulator was 0.69 eV off for electrons, against 0.64, and 0.87 for holes, against 0.92. Without silica, both were about twice as far off as predicting no change. Against internal photoemission, the conduction edges of insulators other than silica lay 0.5 eV too low on silicon, on average, and 0.5 eV too high on germanium. Barriers for holes were 0.7 eV too high on average, and Al₂O₃'s and HfO₂'s on silicon 0.9 to 2.3 eV too high. Nine of the alloy channels weren't compared, SiGe among them. The channel's gap, which the barrier for electrons subtracts, is unchecked, as are the density, the permittivity and the bonds.", "properties": {}}, "caveats": ["The potential feels no long-range field, and it sets where the ions near the interface end up, and so the interface's dipole. Melting eight pairs again in r²SCAN moved their mean barriers by up to 0.7 eV, and the standard errors leave that out.", "A stack has a gap if r²SCAN gives it over 0.3 eV at its one k-point. The others are averaged in, and the mean is unsound if they are the majority.", "By our own rule, a cell is partly crystallised if its cations' strongest Bragg peak is over half a perfect crystal's. Glassy ones have 0.15 to 0.4 of it, and some lie between.", "The hybrid's gaps of these glasses can miss those of real films by about 2 eV either way. Silica's is 9.9 eV against a measured 8.9 (Afanas'ev and Stesmans, 2000)."], "this_stack": {"electron_barrier_ev": 2.133, "hole_barrier_ev": 3.148, "r2scan_gap_at_one_k_point_ev": 1.152}, "mean_of_all_stacks": {"electron_barrier_ev": 2.009, "hole_barrier_ev": 3.271, "percent_with_a_gap": 100.0}, "partly_crystallised": false, "strongest_bragg_peak_of_the_cations": 0.158, "mean_atom_of_the_channel_faces": {"bonds_to_insulator_anions": 2.062, "bonds_to_insulator_cations": 0.0, "bonds_along_the_face": 0.0, "share_with_under_four_bonds": 0.062}, "largest_force_left_ev_angstrom": 0.108, "quench_ps": 13.8, "structure_from_learned_potential": {"lattice_angstrom": [[12.272, 0.0, 0.0], [0.0, 12.272, 0.0], [0.0, 0.0, 34.165]], "sites_fractional": [["Ga", 0.9717, 0.9869, 0.4534], ["Ga", 0.2643, 0.2564, 0.4439], ["Ga", 0.982, 0.4996, 0.4526], ["Ga", 0.2788, 0.8135, 0.4643], ["Ga", 0.5084, 0.9546, 0.4509], ["Ga", 0.7967, 0.3046, 0.4397], ["Ga", 0.5033, 0.5324, 0.436], ["Ga", 0.7655, 0.7722, 0.4447], ["Sb", 0.1246, 0.3831, 0.4066], ["Sb", 0.3867, 0.1111, 0.4071], ["Sb", 0.1223, 0.8745, 0.4094], ["Sb", 0.3507, 0.6454, 0.4045], ["Sb", 0.6199, 0.374, 0.4036], ["Sb", 0.8797, 0.1308, 0.4057], ["Sb", 0.6299, 0.8695, 0.3975], ["Sb", 0.8774, 0.6274, 0.4037], ["Ga", 0.0067, 0.2548, 0.3598], ["Ga", 0.2493, 0.9998, 0.3614], ["Ga", 0.0045, 0.7511, 0.3599], ["Ga", 0.251, 0.5028, 0.3597], ["Ga", 0.4972, 0.242, 0.3596], ["Ga", 0.753, 0.0057, 0.3588], ["Ga", 0.4927, 0.7431, 0.3584], ["Ga", 0.7487, 0.5012, 0.3593], ["Sb", 0.125, 0.125, 0.3143], ["Sb", 0.375, 0.375, 0.3143], ["Sb", 0.125, 0.625, 0.3143], ["Sb", 0.375, 0.875, 0.3143], ["Sb", 0.625, 0.125, 0.3143], ["Sb", 0.875, 0.375, 0.3143], ["Sb", 0.625, 0.625, 0.3143], ["Sb", 0.875, 0.875, 0.3143], ["Ga", 0.0, 0.0, 0.2694], ["Ga", 0.25, 0.25, 0.2694], ["Ga", 0.0, 0.5, 0.2694], ["Ga", 0.25, 0.75, 0.2694], ["Ga", 0.5, 0.0, 0.2694], ["Ga", 0.75, 0.25, 0.2694], ["Ga", 0.5, 0.5, 0.2694], ["Ga", 0.75, 0.75, 0.2694], ["Sb", 0.125, 0.375, 0.2245], ["Sb", 0.375, 0.125, 0.2245], ["Sb", 0.125, 0.875, 0.2245], ["Sb", 0.375, 0.625, 0.2245], ["Sb", 0.625, 0.375, 0.2245], ["Sb", 0.875, 0.125, 0.2245], ["Sb", 0.625, 0.875, 0.2245], ["Sb", 0.875, 0.625, 0.2245], ["Ga", 0.0, 0.25, 0.1796], ["Ga", 0.25, 0.0, 0.1796], ["Ga", 0.0, 0.75, 0.1796], ["Ga", 0.25, 0.5, 0.1796], ["Ga", 0.5, 0.25, 0.1796], ["Ga", 0.75, 0.0, 0.1796], ["Ga", 0.5, 0.75, 0.1796], ["Ga", 0.75, 0.5, 0.1796], ["Sb", 0.125, 0.125, 0.1347], ["Sb", 0.375, 0.375, 0.1347], ["Sb", 0.125, 0.625, 0.1347], ["Sb", 0.375, 0.875, 0.1347], ["Sb", 0.625, 0.125, 0.1347], ["Sb", 0.875, 0.375, 0.1347], ["Sb", 0.625, 0.625, 0.1347], ["Sb", 0.875, 0.875, 0.1347], ["Ga", 0.0052, 0.9962, 0.0889], ["Ga", 0.255, 0.2411, 0.0894], ["Ga", 0.0009, 0.5037, 0.0919], ["Ga", 0.2561, 0.7449, 0.0884], ["Ga", 0.5024, 0.9982, 0.086], ["Ga", 0.7516, 0.2443, 0.0893], ["Ga", 0.5033, 0.4979, 0.0899], ["Ga", 0.7546, 0.747, 0.0893], ["Sb", 0.1272, 0.3777, 0.0505], ["Sb", 0.3758, 0.1215, 0.0384], ["Sb", 0.1224, 0.8612, 0.0435], ["Sb", 0.3905, 0.6254, 0.0416], ["Sb", 0.6356, 0.3795, 0.0467], ["Sb", 0.8781, 0.1187, 0.0426], ["Sb", 0.6423, 0.868, 0.0388], ["Sb", 0.8852, 0.6271, 0.0445], ["Ga", 0.9631, 0.2941, 0.0087], ["Ga", 0.2389, 0.9849, 0.9979], ["Ga", 0.9892, 0.7542, 0.9915], ["Ga", 0.2783, 0.4685, 0.0045], ["Ga", 0.4898, 0.282, 0.0024], ["Ga", 0.7997, 0.9587, 0.9934], ["Ga", 0.5679, 0.6989, 0.9969], ["Ga", 0.7725, 0.4989, 0.9979], ["O", 0.0621, 0.288, 0.9662], ["Ta", 0.2685, 0.0702, 0.5148], ["O", 0.9454, 0.3359, 0.8195], ["O", 0.343, 0.5733, 0.6198], ["Ta", 0.5244, 0.9808, 0.546], ["La", 0.4862, 0.5148, 0.6608], ["O", 0.366, 0.2767, 0.5588], ["O", 0.0524, 0.3082, 0.566], ["O", 0.3017, 0.889, 0.9589], ["O", 0.3677, 0.3382, 0.6367], ["O", 0.5185, 0.1022, 0.5803], ["Ta", 0.428, 0.3543, 0.8344], ["O", 0.4214, 0.0701, 0.5116], ["O", 0.4223, 0.6696, 0.7599], ["O", 0.7902, 0.3479, 0.5781], ["Ta", 0.2388, 0.6708, 0.6449], ["O", 0.7787, 0.0295, 0.9458], ["La", 0.8874, 0.9228, 0.9011], ["La", 0.8302, 0.5206, 0.7366], ["Ta", 0.573, 0.6052, 0.7736], ["O", 0.2036, 0.1807, 0.486], ["La", 0.2564, 0.1902, 0.7908], ["O", 0.4887, 0.695, 0.6759], ["O", 0.3694, 0.5645, 0.9031], ["Ta", 0.3384, 0.2253, 0.6855], ["O", 0.2182, 0.597, 0.8024], ["La", 0.4466, 0.1633, 0.9056], ["O", 0.6063, 0.9748, 0.4949], ["O", 0.5065, 0.0171, 0.9538], ["O", 0.8695, 0.8468, 0.5449], ["La", 0.7405, 0.2087, 0.9404], ["La", 0.15, 0.9662, 0.725], ["O", 0.1924, 0.0069, 0.7949], ["O", 0.1376, 0.3029, 0.6606], ["O", 0.9905, 0.9995, 0.7664], ["O", 0.5371, 0.9992, 0.8159], ["La", 0.7486, 0.3944, 0.8363], ["La", 0.3597, 0.6791, 0.5502], ["O", 0.1383, 0.9774, 0.6554], ["O", 0.526, 0.4844, 0.7371], ["O", 0.5639, 0.2637, 0.9546], ["O", 0.0584, 0.6983, 0.9483], ["O", 0.5533, 0.6883, 0.5448], ["O", 0.5062, 0.7549, 0.9498], ["La", 0.8855, 0.2078, 0.7636], ["O", 0.212, 0.0784, 0.5646], ["O", 0.9087, 0.6034, 0.7884], ["O", 0.4379, 0.5255, 0.8201], ["O", 0.1211, 0.4425, 0.7524], ["La", 0.5085, 0.4802, 0.9341], ["O", 0.5561, 0.3634, 0.5379], ["Ta", 0.9819, 0.641, 0.6364], ["O", 0.2253, 0.9377, 0.4949], ["O", 0.2826, 0.8412, 0.7505], ["O", 0.2741, 0.3391, 0.7148], ["O", 0.797, 0.8726, 0.7623], ["O", 0.6772, 0.6519, 0.7387], ["O", 0.2883, 0.1099, 0.7163], ["Ta", 0.9724, 0.2342, 0.8611], ["La", 0.5844, 0.284, 0.7549], ["O", 0.4232, 0.8424, 0.4671], ["O", 0.9128, 0.1093, 0.8302], ["O", 0.3935, 0.389, 0.9831], ["Ta", 0.4442, 0.8928, 0.9368], ["Ta", 0.4455, 0.2297, 0.6024], ["O", 0.4904, 0.8615, 0.7185], ["La", 0.066, 0.8195, 0.5248], ["O", 0.0913, 0.2029, 0.7426], ["O", 0.9159, 0.5885, 0.5898], ["O", 0.759, 0.3596, 0.764], ["O", 0.3879, 0.2024, 0.8411], ["O", 0.296, 0.6156, 0.6961], ["O", 0.6664, 0.747, 0.6373], ["O", 0.7153, 0.5232, 0.5355], ["O", 0.805, 0.7373, 0.8857], ["O", 0.6817, 0.5085, 0.8947], ["O", 0.2764, 0.4062, 0.8346], ["Ta", 0.3738, 0.7613, 0.7174], ["La", 0.4189, 0.8445, 0.8144], ["La", 0.1939, 0.3847, 0.6031], ["O", 0.4029, 0.3173, 0.7773], ["Ta", 0.8034, 0.5941, 0.9047], ["O", 0.6466, 0.5808, 0.9764], ["O", 0.1585, 0.5684, 0.8788], ["O", 0.838, 0.9038, 0.4655], ["O", 0.6289, 0.5234, 0.6125], ["La", 0.7537, 0.7217, 0.5843], ["O", 0.7068, 0.1554, 0.7962], ["O", 0.136, 0.0632, 0.9702], ["O", 0.0069, 0.5625, 0.4995], ["O", 0.3081, 0.4827, 0.5442], ["O", 0.701, 0.9136, 0.6861], ["O", 0.9444, 0.3532, 0.7143], ["O", 0.4295, 0.9195, 0.8847], ["Ta", 0.3022, 0.5764, 0.8504], ["Ta", 0.7711, 0.9362, 0.5186], ["O", 0.019, 0.9071, 0.8506], ["O", 0.9102, 0.5825, 0.6771], ["O", 0.5794, 0.3444, 0.8183], ["O", 0.0723, 0.3146, 0.8923], ["O", 0.9097, 0.7807, 0.6252], ["O", 0.8035, 0.0947, 0.7202], ["O", 0.1223, 0.5585, 0.629], ["O", 0.9342, 0.0314, 0.6168], ["La", 0.2986, 0.9437, 0.6174], ["O", 0.8368, 0.2724, 0.8859], ["La", 0.0528, 0.5135, 0.8168], ["O", 0.9064, 0.5226, 0.8749], ["O", 0.6851, 0.5539, 0.807], ["O", 0.8828, 0.3857, 0.471], ["Ta", 0.5737, 0.8312, 0.6682], ["O", 0.2575, 0.1848, 0.9166], ["O", 0.492, 0.911, 0.6348], ["O", 0.4134, 0.8887, 0.558], ["O", 0.8483, 0.3632, 0.9815], ["O", 0.4846, 0.5268, 0.4949], ["O", 0.3637, 0.3413, 0.473], ["O", 0.6363, 0.1355, 0.8809], ["O", 0.0937, 0.7464, 0.6546], ["O", 0.7232, 0.7431, 0.4979], ["O", 0.2041, 0.5252, 0.9625], ["O", 0.0823, 0.8978, 0.5838], ["La", 0.9997, 0.1134, 0.5608], ["O", 0.4814, 0.2392, 0.6971], ["Ta", 0.6641, 0.0561, 0.8348], ["Ta", 0.6291, 0.6199, 0.5054], ["O", 0.2296, 0.7264, 0.505], ["O", 0.7556, 0.9378, 0.8475], ["Ta", 0.0474, 0.0204, 0.8166], ["O", 0.1059, 0.1671, 0.8327], ["O", 0.8623, 0.5645, 0.9533], ["O", 0.5776, 0.7426, 0.8052], ["Ta", 0.0096, 0.9119, 0.6338], ["La", 0.3151, 0.4925, 0.7568], ["O", 0.0187, 0.9992, 0.5043], ["La", 0.93, 0.4408, 0.5421], ["Ta", 0.1179, 0.1748, 0.9341], ["O", 0.3584, 0.1352, 0.6349], ["O", 0.6252, 0.615, 0.4492], ["Ta", 0.8213, 0.947, 0.7168], ["O", 0.6597, 0.9081, 0.5608], ["O", 0.8965, 0.8591, 0.9705], ["O", 0.3218, 0.728, 0.8558], ["Ta", 0.6557, 0.408, 0.5786], ["O", 0.0037, 0.1099, 0.9035], ["O", 0.817, 0.0714, 0.5299], ["O", 0.2933, 0.8105, 0.6702], ["La", 0.7708, 0.7513, 0.8114], ["Ta", 0.0941, 0.3313, 0.714], ["O", 0.4722, 0.3508, 0.8881], ["La", 0.0458, 0.475, 0.9326], ["O", 0.2542, 0.7567, 0.598], ["Ta", 0.4108, 0.3986, 0.5194], ["La", 0.2359, 0.6898, 0.9317], ["O", 0.5746, 0.3087, 0.6136], ["O", 0.9549, 0.9121, 0.6911]]}, "structure_after_r2scan": {"lattice_angstrom": [[12.272, 0.0, 0.0], [0.0, 12.272, 0.0], [0.0, 0.0, 34.165]], "sites_fractional": [["Ga", 0.9662, 0.9903, 0.4526], ["Ga", 0.2568, 0.2552, 0.4439], ["Ga", 0.9777, 0.5019, 0.4536], ["Ga", 0.2726, 0.8098, 0.4637], ["Ga", 0.4978, 0.9588, 0.4503], ["Ga", 0.7935, 0.3048, 0.4407], ["Ga", 0.504, 0.532, 0.436], ["Ga", 0.7579, 0.7701, 0.4458], ["Sb", 0.1215, 0.3859, 0.4073], ["Sb", 0.3817, 0.1132, 0.4068], ["Sb", 0.1173, 0.8761, 0.4098], ["Sb", 0.3509, 0.6435, 0.4048], ["Sb", 0.6183, 0.3742, 0.404], ["Sb", 0.8772, 0.1341, 0.4051], ["Sb", 0.6253, 0.8711, 0.3986], ["Sb", 0.8749, 0.63, 0.4044], ["Ga", 0.0072, 0.2564, 0.3597], ["Ga", 0.2465, 0.9983, 0.3613], ["Ga", 0.0042, 0.7516, 0.36], ["Ga", 0.2502, 0.5023, 0.3596], ["Ga", 0.4963, 0.2416, 0.3594], ["Ga", 0.7511, 0.0044, 0.359], ["Ga", 0.4929, 0.7432, 0.3586], ["Ga", 0.749, 0.5019, 0.3595], ["Sb", 0.125, 0.125, 0.3143], ["Sb", 0.375, 0.375, 0.3143], ["Sb", 0.125, 0.625, 0.3143], ["Sb", 0.375, 0.875, 0.3143], ["Sb", 0.625, 0.125, 0.3143], ["Sb", 0.875, 0.375, 0.3143], ["Sb", 0.625, 0.625, 0.3143], ["Sb", 0.875, 0.875, 0.3143], ["Ga", 0.0, 0.0, 0.2694], ["Ga", 0.25, 0.25, 0.2694], ["Ga", 0.0, 0.5, 0.2694], ["Ga", 0.25, 0.75, 0.2694], ["Ga", 0.5, 0.0, 0.2694], ["Ga", 0.75, 0.25, 0.2694], ["Ga", 0.5, 0.5, 0.2694], ["Ga", 0.75, 0.75, 0.2694], ["Sb", 0.125, 0.375, 0.2245], ["Sb", 0.375, 0.125, 0.2245], ["Sb", 0.125, 0.875, 0.2245], ["Sb", 0.375, 0.625, 0.2245], ["Sb", 0.625, 0.375, 0.2245], ["Sb", 0.875, 0.125, 0.2245], ["Sb", 0.625, 0.875, 0.2245], ["Sb", 0.875, 0.625, 0.2245], ["Ga", 0.0, 0.25, 0.1796], ["Ga", 0.25, 0.0, 0.1796], ["Ga", 0.0, 0.75, 0.1796], ["Ga", 0.25, 0.5, 0.1796], ["Ga", 0.5, 0.25, 0.1796], ["Ga", 0.75, 0.0, 0.1796], ["Ga", 0.5, 0.75, 0.1796], ["Ga", 0.75, 0.5, 0.1796], ["Sb", 0.125, 0.125, 0.1347], ["Sb", 0.375, 0.375, 0.1347], ["Sb", 0.125, 0.625, 0.1347], ["Sb", 0.375, 0.875, 0.1347], ["Sb", 0.625, 0.125, 0.1347], ["Sb", 0.875, 0.375, 0.1347], ["Sb", 0.625, 0.625, 0.1347], ["Sb", 0.875, 0.875, 0.1347], ["Ga", 0.0032, 0.9974, 0.0896], ["Ga", 0.2526, 0.242, 0.0892], ["Ga", 0.9992, 0.5058, 0.0918], ["Ga", 0.2542, 0.7474, 0.0884], ["Ga", 0.5, 0.9987, 0.0854], ["Ga", 0.7487, 0.2463, 0.0893], ["Ga", 0.5002, 0.5006, 0.0902], ["Ga", 0.7517, 0.75, 0.0893], ["Sb", 0.1214, 0.3765, 0.0505], ["Sb", 0.3681, 0.1206, 0.0379], ["Sb", 0.1147, 0.86, 0.0445], ["Sb", 0.386, 0.6268, 0.042], ["Sb", 0.627, 0.3784, 0.0467], ["Sb", 0.8746, 0.1188, 0.0439], ["Sb", 0.6369, 0.8692, 0.039], ["Sb", 0.8786, 0.6269, 0.0448], ["Ga", 0.9544, 0.2938, 0.0093], ["Ga", 0.2223, 0.9898, 0.9987], ["Ga", 0.9776, 0.7575, 0.9921], ["Ga", 0.2676, 0.4736, 0.0056], ["Ga", 0.4777, 0.2826, 0.0024], ["Ga", 0.7916, 0.9659, 0.9947], ["Ga", 0.5592, 0.7027, 0.9963], ["Ga", 0.7626, 0.4981, 0.9988], ["O", 0.0499, 0.2903, 0.9662], ["Ta", 0.2557, 0.0674, 0.5132], ["O", 0.9334, 0.3423, 0.8198], ["O", 0.329, 0.5713, 0.6219], ["Ta", 0.514, 0.9843, 0.5445], ["La", 0.4709, 0.5216, 0.663], ["O", 0.3532, 0.2827, 0.5598], ["O", 0.043, 0.321, 0.5642], ["O", 0.2867, 0.8916, 0.9605], ["O", 0.3523, 0.3377, 0.6386], ["O", 0.4978, 0.1016, 0.58], ["Ta", 0.4019, 0.3543, 0.8349], ["O", 0.4091, 0.0682, 0.5096], ["O", 0.4073, 0.6745, 0.7622], ["O", 0.7816, 0.3506, 0.5809], ["Ta", 0.2293, 0.678, 0.6465], ["O", 0.7683, 0.0351, 0.9471], ["La", 0.8714, 0.9226, 0.9017], ["La", 0.8166, 0.5323, 0.7361], ["Ta", 0.552, 0.6062, 0.7808], ["O", 0.1904, 0.1782, 0.4844], ["La", 0.2327, 0.1928, 0.7868], ["O", 0.483, 0.7021, 0.6775], ["O", 0.3532, 0.5694, 0.9043], ["Ta", 0.3248, 0.2285, 0.6868], ["O", 0.2011, 0.6087, 0.8039], ["La", 0.43, 0.1615, 0.9043], ["O", 0.5992, 0.9805, 0.4933], ["O", 0.487, 0.0233, 0.9574], ["O", 0.8604, 0.8605, 0.5446], ["La", 0.7269, 0.2147, 0.9402], ["La", 0.142, 0.9568, 0.7223], ["O", 0.1684, 0.0076, 0.7911], ["O", 0.1075, 0.3361, 0.6591], ["O", 0.9681, 0.0045, 0.7609], ["O", 0.5242, 0.0071, 0.8176], ["La", 0.7323, 0.3975, 0.8371], ["La", 0.3539, 0.6819, 0.5508], ["O", 0.1345, 0.9834, 0.6529], ["O", 0.5094, 0.4905, 0.7408], ["O", 0.5489, 0.2673, 0.9542], ["O", 0.0453, 0.7073, 0.948], ["O", 0.5462, 0.6914, 0.5444], ["O", 0.4946, 0.7635, 0.951], ["La", 0.8668, 0.22, 0.7615], ["O", 0.2028, 0.0765, 0.5634], ["O", 0.8864, 0.608, 0.7911], ["O", 0.4185, 0.5313, 0.8214], ["O", 0.0991, 0.4652, 0.7495], ["La", 0.4929, 0.4786, 0.9337], ["O", 0.5455, 0.3645, 0.5397], ["Ta", 0.9715, 0.6521, 0.6362], ["O", 0.215, 0.9339, 0.494], ["O", 0.2836, 0.8522, 0.7526], ["O", 0.2512, 0.3391, 0.7153], ["O", 0.7938, 0.8701, 0.7642], ["O", 0.6644, 0.6535, 0.7482], ["O", 0.2682, 0.1127, 0.7169], ["Ta", 0.9591, 0.2358, 0.8597], ["La", 0.5664, 0.2946, 0.7571], ["O", 0.4165, 0.8443, 0.4677], ["O", 0.8945, 0.1157, 0.8265], ["O", 0.3831, 0.393, 0.985], ["Ta", 0.4289, 0.8997, 0.9383], ["Ta", 0.4317, 0.2312, 0.6032], ["O", 0.4911, 0.8639, 0.7209], ["La", 0.0553, 0.8196, 0.5231], ["O", 0.0687, 0.2233, 0.7433], ["O", 0.9047, 0.6006, 0.5892], ["O", 0.7401, 0.3751, 0.7652], ["O", 0.3621, 0.204, 0.8401], ["O", 0.2898, 0.6219, 0.697], ["O", 0.6542, 0.7505, 0.6358], ["O", 0.7048, 0.5224, 0.5376], ["O", 0.7845, 0.7346, 0.8893], ["O", 0.6713, 0.4929, 0.8996], ["O", 0.2543, 0.4157, 0.8344], ["Ta", 0.3716, 0.7682, 0.7189], ["La", 0.4004, 0.8537, 0.8167], ["La", 0.1858, 0.3991, 0.6025], ["O", 0.3804, 0.3234, 0.7776], ["Ta", 0.7861, 0.5906, 0.9082], ["O", 0.6409, 0.5876, 0.9752], ["O", 0.1421, 0.5711, 0.8802], ["O", 0.8313, 0.9069, 0.4651], ["O", 0.615, 0.5181, 0.6155], ["La", 0.7472, 0.736, 0.583], ["O", 0.6904, 0.1695, 0.7976], ["O", 0.1158, 0.0658, 0.972], ["O", 0.9971, 0.5705, 0.4999], ["O", 0.3032, 0.4888, 0.5437], ["O", 0.7059, 0.9069, 0.689], ["O", 0.9201, 0.3656, 0.7145], ["O", 0.4113, 0.9355, 0.8868], ["Ta", 0.285, 0.5832, 0.8517], ["Ta", 0.7629, 0.9475, 0.5167], ["O", 0.9944, 0.9099, 0.847], ["O", 0.9022, 0.5922, 0.6772], ["O", 0.5557, 0.3498, 0.8213], ["O", 0.0597, 0.3115, 0.8921], ["O", 0.8994, 0.7908, 0.6258], ["O", 0.7876, 0.096, 0.7219], ["O", 0.1126, 0.5723, 0.6269], ["O", 0.9374, 0.0408, 0.6125], ["La", 0.2992, 0.9481, 0.6181], ["O", 0.8235, 0.2712, 0.8849], ["La", 0.0344, 0.5245, 0.8178], ["O", 0.8894, 0.5252, 0.8767], ["O", 0.6579, 0.563, 0.818], ["O", 0.8778, 0.3881, 0.4717], ["Ta", 0.5736, 0.8376, 0.6702], ["O", 0.2431, 0.1778, 0.9187], ["O", 0.4897, 0.9215, 0.6388], ["O", 0.4088, 0.8879, 0.5582], ["O", 0.8337, 0.3578, 0.9841], ["O", 0.4815, 0.5258, 0.4946], ["O", 0.3545, 0.339, 0.4739], ["O", 0.6202, 0.1406, 0.8812], ["O", 0.0858, 0.7534, 0.6564], ["O", 0.7202, 0.7414, 0.4993], ["O", 0.1895, 0.5327, 0.965], ["O", 0.0771, 0.8808, 0.5838], ["La", 0.9907, 0.1299, 0.557], ["O", 0.4653, 0.242, 0.7006], ["Ta", 0.6521, 0.0643, 0.8351], ["Ta", 0.6225, 0.6193, 0.5062], ["O", 0.2241, 0.7258, 0.5056], ["O", 0.7405, 0.9444, 0.8498], ["Ta", 0.0231, 0.0216, 0.8124], ["O", 0.0879, 0.1629, 0.8314], ["O", 0.8569, 0.5602, 0.955], ["O", 0.554, 0.7481, 0.8096], ["Ta", 0.0051, 0.9193, 0.6318], ["La", 0.2959, 0.5008, 0.7576], ["O", 0.0133, 0.0063, 0.5032], ["La", 0.9155, 0.4509, 0.543], ["Ta", 0.1012, 0.1745, 0.9338], ["O", 0.3466, 0.1373, 0.6371], ["O", 0.6229, 0.6179, 0.4498], ["Ta", 0.8247, 0.9514, 0.7204], ["O", 0.6523, 0.9183, 0.5593], ["O", 0.8853, 0.8639, 0.9725], ["O", 0.3028, 0.7353, 0.859], ["Ta", 0.6457, 0.4069, 0.5808], ["O", 0.9878, 0.1091, 0.9028], ["O", 0.8092, 0.0834, 0.5266], ["O", 0.282, 0.8189, 0.674], ["La", 0.75, 0.7535, 0.8134], ["Ta", 0.0714, 0.3505, 0.7131], ["O", 0.4397, 0.3513, 0.8893], ["La", 0.0368, 0.4764, 0.9318], ["O", 0.2606, 0.7621, 0.6013], ["Ta", 0.4025, 0.3996, 0.5195], ["La", 0.2223, 0.6985, 0.9327], ["O", 0.5631, 0.3031, 0.6144], ["O", 0.9514, 0.92, 0.689]]}, "definitions": "The barrier for holes is the channel's valence edge less the insulator's, and that for electrons is the insulator's conduction edge less the channel's. By our own rule, the glass's valence edge passes over one filled level for every 20 anions, which in oxides usually puts it 0.2 to 0.7 eV under the highest, and with nitrogen can put it further. Its conduction edge passes over up to as many empty levels that are spread over fewer than ten atoms.", "run_times": ["r²SCAN and HSE06 on the channel's crystal in our DFT code (8 atoms): 64 s on 16 vCPUs (AMD EPYC).", "melt, quench and vibrations of the glass with PET-MAD, 6 runs (96 atoms): 707 to 2,110 s each on 4 vCPUs (AMD EPYC, Intel Xeon).", "r²SCAN relaxation of the glass in our DFT code, 6 runs (96 atoms): 249 to 568 s each on 16 vCPUs (AMD EPYC).", "levels of the glass in our DFT code, once with HSE06 and twice with dielectric-dependent PBE0, 6 runs (96 atoms): 239 to 573 s each on 16 vCPUs (AMD EPYC, Intel Xeon).", "melt and quench of the insulator on the channel with PET-MAD, 10 runs (244 atoms): 718 to 1,543 s each on 16 vCPUs (AMD EPYC, Intel Xeon).", "r²SCAN relaxation of the stack in our DFT code, 10 runs (244 atoms): 389 to 604 s each on 16 vCPUs (AMD EPYC, Intel Xeon)."]}